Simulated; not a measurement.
{"title": "On fluorinated α-Al₂O₃(0001), with 15.3 F per nm², one Al atom takes 3 OCH₃ in exchange for the surface's halide", "sort": "ligand exchange", "process": "A model of a step in thermal atomic layer etching. Materials and reagents are varied systematically, so this pair needn't be a known or workable etch.", "surface": "fluorinated α-Al₂O₃(0001), with 15.3 F per nm². The reacting atom is one of the top Al atoms, chosen for its bonds to F. It starts with 3 O and 3 F as neighbours, of which no F is terminal.", "notation": "Each energy is that of its equation's right side less the left, so it's negative where energy is released. What isn't in square brackets is a gas.", "series": [{"series": "On fluorides and fluorinated surfaces, a metal atom takes 3 OCH₃ in exchange for the surface's halide", "what_changes": "the surface", "here": "fluorinated α-Al₂O₃(0001), with 15.3 F per nm²"}, {"series": "On surfaces of Al₂O₃ that end in a halide, a metal atom takes 3 OCH₃ in exchange for the surface's halide", "what_changes": "the face or the site", "here": "fluorinated α-Al₂O₃(0001), with 15.3 F per nm²"}, {"series": "On fluorinated α-Al₂O₃(0001), with 15.3 F per nm², one Al atom takes 3 of an anionic ligand in exchange for the surface's halide", "what_changes": "the ligand", "here": "OCH₃"}, {"series": "On fluorinated α-Al₂O₃(0001), with 15.3 F per nm², one Al atom takes one OCH₃ after another", "what_changes": "their number", "here": 3}, {"series": "On fluorides and fluorinated surfaces, a metal atom takes as many OCH₃ as its valence", "what_changes": "the surface", "here": "fluorinated α-Al₂O₃(0001), with 15.3 F per nm²"}], "method": {"slab": "The slab was cut from the bulk crystal, with 4 Al–O₃–Al layers, of which the lowest is held. Each outer Al and its three O were replaced by three F. Its back has the same ending, which is held too. For this record DFT relaxed all but the 28 held atoms of the slab's 126 (Al₄₂O₄₂F₄₂), in a periodic cell of 12.58 by 12.58 Å at 120° (1.37 nm²) that is 25 Å high.", "dft": "Plane-wave PAW DFT in our DFT code, with a cutoff of 570 eV (around which the plane waves fade out), the Γ point alone, Gaussian smearing of 0.02 eV and a dipole correction. Each gas is one molecule in a box, at the same cutoff. Structures were converged on r²SCAN+rVV10's own forces, to 0.03 eV/Å unless a doubt says otherwise, by our optimiser, in which a learned potential only chooses the next point. Each energy is then a single point with a search for lower electronic states, magnetic ones included. The values in HSE06-D3(BJ), rev-vdW-DF2, RPBE and ωB97M-V are such single points on r²SCAN+rVV10's structures, and not those methods' own minima or saddles. RPBE has no dispersion term, so can put a state that dispersion binds, as it does a large adsorbed molecule, far too high.", "search": "Each changed surface was searched with the potential PET-MAD-S 1.6, learned from r²SCAN without spin, with D3(BJ) added, in 432 to 480 relaxations from random starts, short hot dynamics, ligands placed anew and hops of anions. Only forms in which every ligand is whole and bonded to the reacting atom, and no other metal atom has moved by over 1.6 Å, were counted. Those counts include a deeper search, from new starts and with more moves of anions, for the surface with 2 OCH₃ on its Al atom and 2 F fewer, the surface with 3 OCH₃ on its Al atom and 3 F fewer and the surface without its Al atom and 3 F. The vacancy was also searched without the limit on moves, which gained 0.1 eV at most. Molecules' shapes and spins were searched with the learned potential OrbMol-v2. DFT relaxed the lowest one or few of each, and its own lowest is given. A lower form may exist."}, "known_errors": ["This sort missed our check against the temperatures at which chlorosilanes and TiCl₄ begin to etch fluoride powders, which tests only an order. Over 17 cases, the energy of an atom's whole removal from one flat face in r²SCAN+rVV10 put 28 of 38 like pairs (74%) in the measured order, where the mark was 75% and chance gives 50%. Those cases rest on seven slabs, and no other ligand or sort of surface was tested.", "A search with twice the effort and another seed led DFT to a form of one of the changed surfaces over 0.1 eV lower in 11 of 46 repeated cases (by up to 1.33 eV). Those repeats were made without any deeper search. On halides, slabs with 1.5 to 2.1 times the atoms changed 12 cases' energies by 0.076 eV on average (2.1% of their mean size), and by at most 0.22. VASP, on the same structures and where it found the same total moments, changed 26 cases' energies by 0.035 eV on average (1.3% of their mean size), and by at most 0.18. A finer k-mesh changed 24 cases' energies by 0.007 eV on average (0.2% of their mean size), and by at most 0.08.", "With two or more ligands on the atom, one search alone can miss a far lower form. ", "Molecules and crystals passed our check of the changes between like cases, against measured or tabulated enthalpies, which include the vibrations that these energies lack. r²SCAN+rVV10's mean errors, with their shares of the enthalpies' mean size, were 0.17 eV (5%) for 19 sublimations of halides, 0.10 eV (9%) for 13 gaseous dimers and adducts, 0.31 eV (33%) for 9 gas reactions that each exchange two to four F for Cl (half of it from InF₃ alone) and 0.33 eV (35%) for 4 reactions that form gaseous acetylacetonates. In the first two groups its values mostly lie above the enthalpies. On r²SCAN+rVV10's structures the four shares were 4, 8, 50 and 52% in HSE06-D3(BJ); 11, 10, 39 and 46% in rev-vdW-DF2; 43, 42, 41 and 53% in RPBE; 4, 5, 35 and 24% in ωB97M-V.", "Energies are electronic ones, extrapolated to no smearing, with no zero-point, thermal or entropy terms and no spin–orbit coupling. They hold for this slab and coverage, and the slab's size wasn't varied for this case.", "These are differences between minima. No barrier was calculated, nor any decomposition of the ligands, and each gas is the one written molecule, though some would condense or form larger ones."], "doubts": ["Its metal atoms are sixfold, under a closed layer of bridging F, so it's probably far less reactive than a rough fluorinated surface."], "values": [{"quantity": "energy to take up the last ligand from its acid", "definition": "[the surface with 2 OCH₃ on its Al atom and 2 F fewer] + CH₃OH → [the surface with 3 OCH₃ on its Al atom and 3 F fewer] + HF", "eV": {"r²SCAN+rVV10": 0.49, "HSE06-D3(BJ)": 0.4, "rev-vdW-DF2": 0.47, "RPBE": 0.98, "ωB97M-V": 0.39}, "agreement": "The 4 methods with dispersion agree on the sign, and span 0.10 eV, or 20% of r²SCAN+rVV10's value. RPBE, without dispersion, has the same sign as r²SCAN+rVV10."}, {"quantity": "energy for the atom to leave with its ligands", "definition": "[the surface with 3 OCH₃ on its Al atom and 3 F fewer] → [the surface without its Al atom and 3 F] + Al(OCH₃)₃", "eV": {"r²SCAN+rVV10": 5.46, "HSE06-D3(BJ)": 5.37, "rev-vdW-DF2": 4.62, "RPBE": 1.93, "ωB97M-V": 5.49}, "agreement": "The 4 methods with dispersion agree on the sign, and span 0.87 eV, or 16% of r²SCAN+rVV10's value. RPBE, without dispersion, has the same sign as r²SCAN+rVV10."}, {"quantity": "energy for the atom to leave as its plain halide", "definition": "[the starting surface] → [the surface without its Al atom and 3 F] + AlF₃", "eV": {"r²SCAN+rVV10": 4.86, "HSE06-D3(BJ)": 4.6, "rev-vdW-DF2": 4.01, "RPBE": 2.45, "ωB97M-V": 4.67}, "agreement": "The 4 methods with dispersion agree on the sign, and span 0.85 eV, or 17% of r²SCAN+rVV10's value. RPBE, without dispersion, has the same sign as r²SCAN+rVV10."}, {"quantity": "energy of the whole removal from this site", "definition": "[the starting surface] + 3 CH₃OH → [the surface without its Al atom and 3 F] + Al(OCH₃)₃ + 3 HF", "eV": {"r²SCAN+rVV10": 6.41, "HSE06-D3(BJ)": 6.07, "rev-vdW-DF2": 5.49, "RPBE": 4.11, "ωB97M-V": 6.17}, "agreement": "The 4 methods with dispersion agree on the sign, and span 0.92 eV, or 14% of r²SCAN+rVV10's value. RPBE, without dispersion, has the same sign as r²SCAN+rVV10."}, {"quantity": "dimerisation energy of the product", "definition": "2 Al(OCH₃)₃ → (Al(OCH₃)₃)₂", "eV": {"r²SCAN+rVV10": -2.89, "HSE06-D3(BJ)": -2.78, "rev-vdW-DF2": -2.58, "RPBE": -1.98, "ωB97M-V": -2.81}, "agreement": "The 4 methods with dispersion agree on the sign, and span 0.31 eV, or 11% of r²SCAN+rVV10's value. RPBE, without dispersion, has the same sign as r²SCAN+rVV10."}, {"quantity": "energy to take up the last ligand from another reagent", "definition": "[the surface with 2 OCH₃ on its Al atom and 2 F fewer] + Si(CH₃)₃(OCH₃) → [the surface with 3 OCH₃ on its Al atom and 3 F fewer] + SiF(CH₃)₃", "eV": {"r²SCAN+rVV10": -0.06, "HSE06-D3(BJ)": -0.1, "rev-vdW-DF2": -0.03, "RPBE": 0.36, "ωB97M-V": -0.13}, "agreement": "The 4 methods with dispersion agree on the sign, and span 0.10 eV. RPBE, without dispersion, has the opposite sign to r²SCAN+rVV10."}, {"quantity": "energy of the whole removal from this site by that reagent", "definition": "[the starting surface] + 3 Si(CH₃)₃(OCH₃) → [the surface without its Al atom and 3 F] + Al(OCH₃)₃ + 3 SiF(CH₃)₃", "eV": {"r²SCAN+rVV10": 4.78, "HSE06-D3(BJ)": 4.55, "rev-vdW-DF2": 3.98, "RPBE": 2.27, "ωB97M-V": 4.62}, "agreement": "The 4 methods with dispersion agree on the sign, and span 0.80 eV, or 17% of r²SCAN+rVV10's value. RPBE, without dispersion, has the same sign as r²SCAN+rVV10."}], "notes": ["In the search for the surface with 2 OCH₃ on its Al atom and 2 F fewer, the learned potential met a form 0.11 eV below its own lowest, in which a ligand was no longer bonded to the reacting atom, and which DFT didn't calculate. That form was passed over, so the state may be metastable.", "In the search for the surface with 3 OCH₃ on its Al atom and 3 F fewer, the learned potential met a form 0.14 eV below its own lowest, in which a ligand was no longer bonded to the reacting atom, and which DFT didn't calculate. That form was passed over, so the state may be metastable."], "states": {"about": "All of these are r²SCAN+rVV10's, unless a key names another method. An atom's number is its place in the cell, and a bonded neighbour is any atom within about 1.3 times the sum of the covalent radii. A slab's gap and edges are those of the whole thin slab at its k-points, surface states and underside included, so they aren't the material's own. Where a molecule has no bound empty level, its LUMO is a state of its box. The dipole is the whole cell's, and is positive where its positive end is on top. Numbers differ from state to state. Positions are those of the reacting atom, its ligands and their bonded neighbours, or of the atoms around a vacancy, with the vacuum along +z.", "each": [{"state": "the starting surface", "formula": "Al₄₂O₄₂F₄₂", "bonded_neighbours_Å": {"Al104": "F113 1.76, F116 1.76, F120 1.76, O79 1.92, O74 1.92, O73 1.92"}, "bonds_that_tie_it_to_the_surface_Å": {"Al104": [1.76, 1.76, 1.76, 1.92, 1.92, 1.92]}, "bader_charges_e": {"Al104": 2.62}, "gap_eV": {"r²SCAN+rVV10": 7.71, "HSE06-D3(BJ)": 8.7}, "band_edges_from_the_vacuum_eV": {"r²SCAN+rVV10": {"highest_filled": -9.32, "lowest_empty": -1.61}, "HSE06-D3(BJ)": {"highest_filled": -10.19, "lowest_empty": -1.5}}, "dipole_e_Å": -0.04, "positions_Å": "O73 1.11 0.96 10.24; O74 0.28 -1.44 10.24; O79 -1.39 0.48 10.24; Al104 0.00 0.00 11.48; F113 1.52 -0.31 12.31; F116 -1.03 -1.15 12.31; F120 -0.49 1.47 12.31"}, {"state": "the surface with 2 OCH₃ on its Al atom and 2 F fewer", "formula": "Al₄₂C₂H₆O₄₄F₄₀", "other_starts_relaxed_by_dft_lie_higher_by_eV": [0.0], "bonded_neighbours_Å": {"Al104": "F113 1.78, O130 1.79, O125 1.79, O79 1.93, O74 1.94, O73 1.96"}, "bonds_that_tie_it_to_the_surface_Å": {"Al104": [1.78, 1.93, 1.94, 1.96]}, "ligands'_bonds_to_metal_atoms_Å": ["OCH₃: O125–Al96 1.84, O125–Al104 1.79", "OCH₃: O130–Al92 1.85, O130–Al104 1.79"], "rise_from_its_starting_place_Å": 0.04, "bader_charges_e": {"Al104": 2.6, "O125": -1.46, "O130": -1.46, "sum over the ligands": -1.69}, "gap_eV": {"r²SCAN+rVV10": 6.75, "HSE06-D3(BJ)": 7.75}, "dipole_e_Å": 0.5}, {"state": "the surface with 3 OCH₃ on its Al atom and 3 F fewer", "formula": "Al₄₂C₃H₉O₄₅F₃₉", "bonded_neighbours_Å": {"Al104": "O129 1.80, O124 1.80, O134 1.80, O74 1.97, O73 1.97, O79 1.97"}, "bonds_that_tie_it_to_the_surface_Å": {"Al104": [1.97, 1.97, 1.97]}, "ligands'_bonds_to_metal_atoms_Å": ["OCH₃: O124–Al96 1.85, O124–Al104 1.80", "OCH₃: O129–Al95 1.85, O129–Al104 1.80", "OCH₃: O134–Al92 1.85, O134–Al104 1.80"], "rise_from_its_starting_place_Å": 0.11, "bader_charges_e": {"Al104": 2.6, "O124": -1.46, "O129": -1.46, "O134": -1.46, "sum over the ligands": -2.54}, "gap_eV": {"r²SCAN+rVV10": 6.74, "HSE06-D3(BJ)": 7.7}, "band_edges_from_the_vacuum_eV": {"r²SCAN+rVV10": {"highest_filled": -7.38, "lowest_empty": -0.65}, "HSE06-D3(BJ)": {"highest_filled": -8.26, "lowest_empty": -0.56}}, "dipole_e_Å": 0.72, "positions_Å": "O73 1.12 0.95 10.27; O74 0.27 -1.44 10.27; O79 -1.38 0.49 10.27; Al92 -1.79 2.08 11.19; Al95 2.70 0.51 11.19; Al96 -0.91 -2.59 11.19; Al104 0.00 0.00 11.58; O124 -1.08 -1.19 12.39; C125 -1.47 -1.30 13.76; H126 -2.54 -1.44 13.83; H127 -0.96 -2.14 14.22; H128 -1.21 -0.38 14.28; O129 1.57 -0.34 12.39; C130 1.86 -0.62 13.76; H131 0.94 -0.87 14.28; H132 2.52 -1.48 13.83; H133 2.33 0.24 14.23; O134 -0.49 1.53 12.39; C135 -0.39 1.92 13.76; H136 -1.37 1.90 14.23; H137 0.28 1.24 14.28; H138 0.02 2.92 13.83"}, {"state": "CH₃OH", "formula": "CH₄O", "bonded_neighbours_Å": {"H1": "O2 0.96"}, "bader_charges_e": {"H1": 0.56, "O2": -1.11}}, {"state": "HF", "formula": "HF", "bonded_neighbours_Å": {"H1": "F2 0.92"}, "bader_charges_e": {"H1": 0.72, "F2": -0.72}}, {"state": "the surface without its Al atom and 3 F", "formula": "Al₄₁O₄₂F₃₉", "bonded_neighbours_Å": {"O74": "Al96 1.75, Al70 1.79, Al62 1.88", "O79": "Al92 1.75, Al69 1.79, Al62 1.88", "O73": "Al95 1.75, Al67 1.79, Al62 1.88", "Al96": "O74 1.75, O78 1.82, O83 1.86, F112 1.85, F118 1.86", "Al92": "O79 1.75, O76 1.82, O82 1.86, F106 1.85, F116 1.86", "Al95": "O73 1.75, O81 1.82, O88 1.86, F115 1.85, F111 1.86", "F116": "Al103 1.78, Al92 1.86", "F111": "Al99 1.78, Al95 1.86"}, "gap_eV": {"r²SCAN+rVV10": 6.72, "HSE06-D3(BJ)": 7.78}, "dipole_e_Å": 0.28, "positions_Å": "O73 7.45 11.89 10.23; O74 6.58 9.39 10.23; O79 4.84 11.39 10.23; Al92 4.46 12.93 10.98; Al95 8.96 11.46 10.98; Al96 5.44 8.29 10.98; F111 8.82 12.80 12.26; F116 3.37 12.13 12.26"}, {"state": "Al(OCH₃)₃", "formula": "AlC₃H₉O₃", "other_starts_relaxed_by_dft_lie_higher_by_eV": [0.07], "bonded_neighbours_Å": {"Al1": "O7 1.68, O12 1.68, O2 1.68"}, "bader_charges_e": {"Al1": 2.55, "O2": -1.43, "O7": -1.43, "O12": -1.43}, "homo_lumo_gap_eV": {"r²SCAN+rVV10": 5.85, "HSE06-D3(BJ)": 6.65}, "positions_Å": "Al1 8.82 9.42 8.37; O2 7.90 10.07 7.12; C3 7.09 11.23 7.05; H4 7.47 11.89 6.26; H5 6.07 10.94 6.79; H6 7.07 11.79 7.99; O7 8.88 10.19 9.86; C8 9.56 9.88 11.06; H9 10.21 10.71 11.33; H10 8.83 9.74 11.86; H11 10.16 8.97 10.98; O12 9.67 8.00 8.12; C13 9.81 7.15 7.00; H14 9.22 7.50 6.14; H15 10.86 7.09 6.70; H16 9.46 6.14 7.25"}, {"state": "AlF₃", "formula": "AlF₃", "bonded_neighbours_Å": {"Al1": "F4 1.63, F3 1.63, F2 1.63"}, "bader_charges_e": {"Al1": 2.6, "F4": -0.87}}, {"state": "(Al(OCH₃)₃)₂", "formula": "Al₂C₆H₁₈O₆", "other_starts_relaxed_by_dft_lie_higher_by_eV": [0.05], "bonded_neighbours_Å": {"Al1": "O2 1.69, O7 1.70, O12 1.82, O28 1.83", "Al17": "O18 1.69, O23 1.70, O28 1.82, O12 1.83"}, "bader_charges_e": {"Al1": 2.58, "Al17": 2.58, "O28": -1.47}}, {"state": "Si(CH₃)₃(OCH₃)", "formula": "SiC₄H₁₂O", "bonded_neighbours_Å": {"Si1": "O14 1.65, C6 1.86, C10 1.87, C2 1.87"}, "bader_charges_e": {"Si1": 3.05, "C10": -0.73, "O14": -1.42}}, {"state": "SiF(CH₃)₃", "formula": "SiC₃H₉F", "bonded_neighbours_Å": {"Si1": "F2 1.61, C11 1.86, C3 1.86, C7 1.86"}, "bader_charges_e": {"Si1": 3.06, "F2": -0.88, "C11": -0.75}}]}, "run_times": ["r²SCAN+rVV10 relaxation in our DFT code, with the learned potential PET-MAD choosing the steps, 6 runs (122 to 138 atoms): 31 to 140 s each on 16 vCPUs (AMD EPYC, Intel Xeon).", "r²SCAN+rVV10 single point in our DFT code, with a search for lower electronic states, 6 runs (122 to 138 atoms): 44 to 135 s each on 16 vCPUs (AMD EPYC, AMD EPYC 9755, Intel Xeon).", "search for low forms with the learned potential PET-MAD and D3(BJ), 9 runs (122 to 138 atoms): 904 to 4,270 s each on 16 vCPUs (AMD EPYC, Intel Xeon).", "search for low forms with the learned potential PET-MAD and D3(BJ) (126 atoms): 1,660 s on 32 vCPUs (Intel Xeon).", "rev-vdW-DF2 single point in our DFT code, with a search for lower electronic states, 5 runs (122 to 138 atoms): 33 to 85 s each on 16 vCPUs (AMD EPYC, Intel Xeon).", "RPBE single point in our DFT code, with a search for lower electronic states, 5 runs (122 to 138 atoms): 27 to 65 s each on 16 vCPUs (AMD EPYC, AMD EPYC 9755).", "HSE06-D3(BJ) single point in our DFT code, with a search for lower electronic states, 3 runs (122 to 126 atoms): 11 to 13 s each on one H200.", "ωB97M-V single point in our DFT code, with a search for lower electronic states, 3 runs (122 to 126 atoms): 25 to 26 s each on one H200.", "HSE06-D3(BJ) single point in our DFT code, with a search for lower electronic states, 2 runs (134 to 138 atoms): 226 to 537 s each on 16 vCPUs (AMD EPYC, Intel Xeon).", "ωB97M-V single point in our DFT code, with a search for lower electronic states, 2 runs (134 to 138 atoms): 529 to 644 s each on 16 vCPUs (AMD EPYC, Intel Xeon).", "search for a molecule's low forms with the learned potential OrbMol-v2, 7 runs (2 to 31 atoms): 9 to 153 s each on 8 vCPUs (AMD EPYC, Intel Xeon).", "r²SCAN+rVV10 relaxation of a molecule in our DFT code, with the learned potential OrbMol-v2 choosing the steps, 9 runs (2 to 32 atoms): 12 to 78 s each on 16 vCPUs (AMD EPYC, Intel Xeon).", "r²SCAN+rVV10 single point of a molecule in our DFT code, with a search for lower electronic states, 7 runs (2 to 18 atoms): 29 to 109 s each on 8 vCPUs (AMD EPYC, Intel Xeon).", "rev-vdW-DF2 single point of a molecule in our DFT code, with a search for lower electronic states, 6 runs (2 to 18 atoms): 18 to 36 s each on 8 vCPUs (AMD EPYC).", "RPBE single point of a molecule in our DFT code, with a search for lower electronic states, 6 runs (2 to 18 atoms): 9 to 18 s each on 8 vCPUs (AMD EPYC).", "HSE06-D3(BJ) single point of a molecule in our DFT code, with a search for lower electronic states, 4 runs (2 to 14 atoms): 19 to 38 s each on 8 vCPUs (AMD EPYC).", "ωB97M-V single point of a molecule in our DFT code, with a search for lower electronic states, 3 runs (2 to 6 atoms): 63 to 80 s each on 8 vCPUs (AMD EPYC).", "HSE06-D3(BJ) single point of a molecule in our DFT code, with a search for lower electronic states, 3 runs (16 to 32 atoms): 10 to 18 s each on one H200.", "ωB97M-V single point of a molecule in our DFT code, with a search for lower electronic states, 4 runs (14 to 32 atoms): 18 to 26 s each on one H200.", "r²SCAN+rVV10 single point of a molecule in our DFT code, with a search for lower electronic states, 2 runs (32 atoms): 47 to 93 s each on 16 vCPUs (AMD EPYC, Intel Xeon).", "rev-vdW-DF2 single point of a molecule in our DFT code, with a search for lower electronic states (32 atoms): 29 s on 16 vCPUs (AMD EPYC).", "RPBE single point of a molecule in our DFT code, with a search for lower electronic states (32 atoms): 27 s on 16 vCPUs (AMD EPYC).", "a run of our DFT code that needed more memory (14 atoms): 55 s on 8 vCPUs (AMD EPYC)."]}